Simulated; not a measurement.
{"formula": "Mo", "space_group": "Im-3m", "property": "relaxed structure and ground state", "method": {"name": "optB86b-vdW", "program": "VASP 6.6.1", "in_general": "The crystal is relaxed with density functional theory in VASP, a plane-wave PAW code, using optB86b-vdW, a nonlocal van der Waals functional, with spin. DFT starts from a learned potential's guess (PET-MAD or PET-OMat) where that lies near the starting structure, and from the starting structure too where the guess goes far. A few collinear magnetic orders are tried wherever a moment survives, and the relaxation keeps the starting symmetry unless such an order lowers it. All this is at 0 K, for perfectly ordered crystals, without zero-point energy, spin–orbit coupling or a Hubbard U. VASP gives the energies, forces and stresses, and our own optimiser moves the atoms and the cell, with the stress corrected for the finite cutoff."}, "values": {"volume_Å3_per_atom": 15.57, "density_g_per_cm3": 10.23, "formation_energy_eV_per_atom": 0.0, "band_gap_eV": 0.0, "magnetic_order": "none"}, "structure": {"cell": {"a": 3.146}, "sites": [["Mo", "2a", 0, 0, 0]], "relaxed_in": "optB86b-vdW", "starting_structure": "a measured one from the Crystallography Open Database", "before_relaxation": {"space_group": "Im-3m", "cell": {"a": 3.146}, "sites": [["Mo", "2a", 0, 0, 0]]}}, "measured": ["Measured at an unlisted temperature: a = 3.146 Å (Bernuy-Lopez et al., Chemistry of Materials, 2007; COD 4001313). The relaxed volume is the same."], "notes_on_the_results": {"notes": ["Relaxed Mo: space group Im-3m, 1 atom in the primitive cell, 15.57 Å³ per atom, 10.23 g/cm³", "Neighbours: Mo has 14 Mo (8 at 2.72 and 6 at 3.15 Å).", "Formation energy: 0.000 eV per atom, from bcc Mo (space group Im-3m).", "Magnetism: no moments. No lower state came from starting with parallel spins.", "Band gap (optB86b-vdW): none, so it is a metal. The density of states at the Fermi level, averaged over about 0.1 eV, is 0.61 per eV per atom."]}, "run_times": {"this_calculation": ["VASP, optB86b-vdW single point, 3 runs (1 atom, light settings): from 7 s (14×14×14 k-mesh) to 13 s (14×14×14 k-mesh, spin-polarised) on 16 vCPUs (AMD EPYC), summing to 29 s.", "The learned potential PET-OMat, finite-difference Hessian to precondition DFT's relaxation, 2 runs (1 atom): 8 s each on 4 vCPUs (Intel Xeon).", "VASP, optB86b-vdW relaxation, 2 runs (1 atom, 3 steps): 24 s (15×15×15 k-mesh) and 31 s (20×20×20 k-mesh) on 16 vCPUs (Intel Xeon).", "VASP, optB86b-vdW single point with band energies (1 atom, 14×14×14 k-mesh, bands at 232 k-points): 15 s on 16 vCPUs (AMD EPYC).", "Together these used 27 vCPU-minutes."]}}